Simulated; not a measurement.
{"formula": "MgAsS2Br", "space_group": "C2/m", "property": "refractive index and optical absorption", "method": {"name": "r²SCAN+rVV10 by independent particles, moved to HSE06's gap, without excitons, local fields, phonons or spin–orbit coupling", "program": "dft", "known_error": "In our tests on 54 crystals with direct gaps over 1.2 eV, it missed the refractive index measured below the gap by 3% on average, while Abbe numbers were about a quarter too high, and absorption near the edge was often only half the measured."}, "notes": ["Local fields would lower the index and the absorption most for light polarised perpendicular to its layers. In our tests on four layered semiconductors, that index less the one within the layers was 0.2 to 0.6 too high, so a large birefringence may be half the real one, and a small one many times too small or of the wrong sign.", "The onsets share the error of HSE06's gap. In our tests on 150 semiconductors to which it gave 1 to 4 eV, HSE06 missed the measured gap by 0.3 eV on average, and was up to about 1 eV too narrow in ionic ones.", "Coordinates of k are in the reciprocal axes of the conventional cell.", "The remaining notes are on the crystal's structure and ground state.", "The gap in r²SCAN+rVV10 is typically 20 to 30% too narrow, by our tests."], "structure": {"cell": {"a": 12.539, "b": 3.672, "c": 9.572, "beta": 90.91}, "sites": [["Mg", "2a", 0, 0, 0], ["Mg", "2c", 0, 0, 0.5], ["As", "4i", 0.3003, 0, 0.1735], ["S", "4i", 0.0828, 0, 0.7594], ["S", "4i", 0.3591, 0, 0.951], ["Br", "4i", 0.3693, 0, 0.5828]], "relaxed_in": "r²SCAN+rVV10", "starting_structure": "a calculated one from the Open Quantum Materials Database"}, "values": {"refractive_index_at_long_wavelengths": 2.62, "electronic_permittivity": 6.89, "refractive_index_at_589_nm": 2.95, "refractive_index_at_589_nm_by_polarisation": {"at 37° from c": 2.46, "along b": 3.15, "at 37° from a": 3.19}, "birefringence_at_long_wavelengths": 0.467, "birefringence_at_589_nm": 0.729, "abbe_number": null, "onset_of_direct_absorption_at_1_per_μm_eV": 2.18, "onset_above_band_gap_eV": 0.03, "onset_of_direct_absorption_at_10_per_μm_eV": 2.98, "direct_absorption_at_589_nm_per_μm": 0, "efficiency_of_an_ideal_solar_cell_0.5_μm_thick_by_direct_absorption_percent": 18.3}, "ground_state": {"method": "r²SCAN+rVV10", "program": "dft", "energy_above_hull_meV_per_atom": 21, "magnetic_order": "none"}, "notes_on_the_results": {"notes": ["Every transition is moved up by 0.55 eV, which makes the least direct gap 2.15 eV, as in HSE06. That is also its band gap, to within 0.02 eV.", "The transition across r²SCAN+rVV10's least direct gap, at a point near k = (0.58, 0, 0.06), is weak: its Kane energy 2|p|²/m is 0.56 eV, as a mean over polarisations. The first transition at that point whose mean Kane energy is 1 eV or more lies 0.81 eV higher.", "Some polarisation reaches 1 per μm at 2.15 eV, and at 2.76 eV all of them do, a spread of 0.61 eV. The first polarisation lies at 28° from a and the last at 39° from c, 78° apart.", "Up to 9 eV, the mean ε₂, smoothed by 0.1 eV, has peaks of 5.6 at 3.4 eV and 12 at 4.8 eV.", "The mean index rises by 0.1767 from 656 to 486 nm, for an Abbe number of 11.1, which doesn't count, since the crystal absorbs at or near those wavelengths.", "Sunlight (AM1.5G) offers 11.6 mA/cm² above the band gap of 2.14 eV, of which a film 500 nm thick on a mirror, with no reflection at its front, absorbs 10.8. With only the radiative loss of a perfect absorber with that gap, a film's efficiency would be 18.3%."]}, "run_times": {"this_property": ["HSE06 single point with band energies (10 atoms, 48 k-points, bands at 4 k-points): 19 s on 16 vCPUs (Intel Xeon).", "r²SCAN+rVV10 single point with independent-particle optics (10 atoms, 96 k-points, 48-point k-mesh for the optics, 86 bands, k·p interpolation between the k-points): 48 s on 4 vCPUs (Intel Xeon).", "r²SCAN+rVV10 single point with independent-particle optics (10 atoms, 96 k-points, 1 k-point for the optics, 18 empty bands): 30 s on 4 vCPUs (Intel Xeon).", "Together these used 10 vCPU-minutes."]}}